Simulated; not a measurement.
{"formula": "BaBi2O6", "space_group": "P-31m", "property": "point defect", "of": {"defect": "La on Ba's site"}, "method": {"name": "r²SCAN supercell at one k-point, searched from several starting structures in PBEsol, relaxed in VASP, given its energies by single points in our DFT code, corrected for its size, and set against HSE06's band edges", "program": "VASP 6.6.1 for the supercells' structures, with our DFT code for their energies, our DFT code for the band edges and the permittivity, and pydefect 0.10.1 for the correction", "known_error": "Twenty donors' levels were 0.15 eV from measured ones on average, but the seven deeper than 0.1 eV were 0.4 off and the worst 1.4; formation energies were 0.5 eV off for Schottky and Frenkel pairs, nearly all in halides, and a like calculation of neutral oxygen vacancies was 0.8 eV off. All those tests but the oxygen vacancies' had VASP's energies for the supercells, and not our DFT code's. The cells weren't relaxed again in our DFT code, which would usually change the energies only slightly."}, "notes": ["Charges from +1 to −1 were calculated, in a supercell of 54 atoms whose images lie 9.7 Å apart. There, at one mean-value k-point, away from Γ, VASP relaxed nine defect structures with PBEsol, and then, with r²SCAN, the best at each charge that the defect held. A relaxation stops, often at its first step in the second functional, once it is predicted to gain under 4 meV more in the first or 8 meV in the second, and that gain is counted. One that runs out of steps may have up to 50 meV left. The size correction (after Kumagai and Oba) uses a static permittivity of 8.3 to 13.0 by axis.", "Only the nearest neighbours are listed, so longer bonds may be left out. In such a compound of Bi, HSE06's gap may be too wide as well as too narrow, and the levels' depths err with it. The edges' error also passes into the formation energies of charged states, and of those with a shallow or localised carrier.", "The remaining notes are on the crystal's structure and ground state.", "The gap in r²SCAN is typically 20 to 30% too narrow, by our tests."], "caution": "Some of these results are doubtful; see the notes after them.", "structure": {"cell": {"a": 5.606, "c": 5.779}, "sites": [["Ba", "1a", 0, 0, 0], ["Bi", "2d", "1/3", "2/3", 0.5], ["O", "6k", 0.3805, 0, 0.295]], "relaxed_in": "r²SCAN", "starting_structure": "a calculated one, made by putting other elements into a structure from the Materials Project or the Crystallography Open Database and relaxing it with the learned potential PET-OMat"}, "values": {"host_band_gap_eV": 2.82, "stable_charges": [1, 0], "further_charges_may_be_stable": true, "transition_levels": [{"charges": "+1/0", "above_valence_band_eV": null, "below_conduction_band_eV": null}], "formation_energy_with_fermi_level_at_valence_band_top_eV": {"+1": -1.47, "0": null}, "formation_energy_with_fermi_level_in_mid_gap_eV": -0.06, "growth_for_these_energies": {"chemical_potentials_from_elements_at_0_K_eV": {"La": -9.41, "Ba": -6.51}, "in_equilibrium_with": ["solid Ba₂Bi₂O₇ (structure by analogy)", "solid Bi₄O₇ from the Materials Project", "solid LaBiO₄ from our own calculations"]}}, "ground_state": {"method": "r²SCAN", "program": "our DFT code", "energy_above_hull_meV_per_atom": 0, "magnetic_order": "none"}, "notes_on_the_results": {"notes": ["Aligned by the mean electrostatic potential, HSE06's valence-band top lies 0.74 eV below r²SCAN's, and its conduction-band bottom 0.20 eV above r²SCAN's, whose gap is 1.87 eV with the supercell's settings. These values leave out spin–orbit coupling, which widens the ground state's gap by 0.03 eV. Unless it is said below, a deep level stays put while those edges move, so its depth changes by that edge's shift.", "The formation energies and levels are from single points in our DFT code with r²SCAN, at the same k-point, on the structures that VASP relaxed: the perfect cell's and the defect's at a charge of +1. The elements' energies are our DFT code's too, as the chemical potentials are. The structures, the spins, the orbitals that decide which states count, the trapped electron's binding and the band masses are VASP's. So are r²SCAN's own gap and band edges above.", "The level (+1/0) isn't settled: at a charge of 0, the search for a trapped electron found only one that has at most a quarter of its orbital on any one atom, and whose depth this method can't give. It isn't known whether the defect can turn negative.", "At a charge of +1, it has 6 O at 2.57 Å, where Ba had 6 O at 2.73 Å.", "By these energies the crystal can't form from O₂ at 1000 K and 1 bar (−1.10 eV for O), so the growth that needs the least of that gas is taken, whether or not it is the best.", "Where La has a partly filled d or f shell, its levels are less sure, since r²SCAN misplaces such a shell. At a charge of −1 the extra electrons spread widely from each of the search's usual starting structures that settled in PBEsol, whose conduction band lies too low. So three distorted starting structures were relaxed again at a k-point where that band lies 0.52 eV higher. None gave a settled structure with those electrons localised in the gap. A DX centre isn't ruled out.", "These further numbers aren't settled. At a charge of 0 the search for a trapped electron found one that is bound by 0.22 eV, but only 22% of it lies on its leading atom. The distortion that traps the electron costs 0.87 eV, so that its light would peak at 1.73 eV.", "These numbers aren't settled, and are only for information. With the Fermi level at the valence-band top, the formation energy came out at 1.29 eV or less at a charge of 0. A bound isn't a run's energy, but that of the next charge with a weakly bound carrier added.", "With the Fermi level less than 1.47 eV above the valence-band top its energy is below zero, so it would form until it had pushed the Fermi level back.", "The remaining notes are on the crystal's structure and ground state.", "Learned potentials relaxed some other structures of this formula and put them higher, and DFT didn't calculate them, so one may still be lower."]}, "run_times": {"this_property": ["Our DFT code, HSE06 single point with band energies (9 atoms, 4×4×4 k-mesh, bands at 2 k-points): 25 s on 16 vCPUs (AMD EPYC).", "Our DFT code, r²SCAN single point with band energies (9 atoms, 5×5×5 k-mesh, bands at 4 k-points): 10 s on 4 vCPUs (AMD EPYC).", "Our DFT code, r²SCAN DFPT Γ-point phonons, permittivity and Born charges with their ground state (9 atoms, 5×5×5 k-mesh, further k-points of its own for the field's response): 27 s on 16 vCPUs (AMD EPYC).", "pydefect, finite-size charge corrections, 11 runs: 2 to 3 s each on 4 vCPUs, summing to 26 s.", "Our DFT code, r²SCAN single point, 2 runs (54 atoms, 1 k-point): 24 s and 41 s (charged cell) on 4 vCPUs (Intel Xeon).", "Its runs, timed or not, include those on the perfect crystal, and any on an element, but not those behind its hull of competing phases."]}}